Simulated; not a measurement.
{"formula": "Y12Co5Ag", "space_group": "Immm", "property": "electric field gradients and quadrupole couplings", "method": {"name": "r²SCAN", "program": "dft", "known_error": "In our tests on 74 crystals, none a known magnet or with a U, 83 quadrupole couplings lay typically 10% from the measured ones, but small ones can be far off, and in four salts with nearly degenerate d orbitals Fe's Mössbauer splittings were mostly 1.6 to 3 times too large."}, "notes": ["The gradients are for atoms at rest. Vzz is the tensor's principal value of largest size. A coupling is the size of eQVzz/h, for the isotope's tabulated quadrupole moment Q (Stone, IAEA, INDC(NDS)-0833, 2021). A site's number counts its element's sites in the structure's order.", "The gradients are those of the magnetic state, whose order, uneven filling of the orbitals or slight distortion can give a site a gradient or an asymmetry that the structure's symmetry forbids. Where it makes a site's atoms differ, the largest is given. An NQR line leaves out the hyperfine field of that order, which would split it.", "The remaining notes are on the crystal's structure and ground state.", "r²SCAN puts the magnetic metals Cr, Fe and Co too low in energy beside many of their compounds, so one that has been made can seem unstable, most of all where that element is among its competing phases.", "r²SCAN can give a metal moments that are too large, or that the real one lacks, and can choose the wrong order."], "caution": "Some of these results are doubtful; see the notes after them.", "structure": {"cell": {"a": 9.435, "b": 9.54, "c": 9.844}, "sites": [["Y", "8l", 0, 0.1964, 0.2171], ["Y", "8m", 0.2999, 0, 0.3189], ["Y", "8n", 0.2857, 0.1809, 0], ["Co", "2a", 0, 0, 0], ["Co", "4g", 0, 0.3805, 0], ["Co", "4j", 0.5, 0, 0.1096], ["Ag", "2c", 0.5, 0.5, 0]], "relaxed_in": "r²SCAN", "starting_structure": "a guess, made by putting other elements into another crystal's structure, and relaxing or resizing it with learned potentials"}, "values": {"sites": {"Y1": {"Vzz_1e21_V_per_m2": 4.08, "asymmetry": 0.66}, "Y2": {"Vzz_1e21_V_per_m2": -2.63, "asymmetry": 0.11}, "Y3": {"Vzz_1e21_V_per_m2": -5.11, "asymmetry": 0.23}, "Co1": {"Vzz_1e21_V_per_m2": -5.09, "asymmetry": 0.16, "Vzz_axis": "along a", "isotope": "59Co", "quadrupole_coupling_size_MHz": 51.7, "highest_NQR_line_MHz": 11.1}, "Co2": {"Vzz_1e21_V_per_m2": -2.86, "asymmetry": 0.06, "Vzz_axis": "along a", "isotope": "59Co", "quadrupole_coupling_size_MHz": 29.1, "highest_NQR_line_MHz": 6.23}, "Co3": {"Vzz_1e21_V_per_m2": 5.72, "asymmetry": 0.54, "Vzz_axis": "along c (towards a neighbouring Co)", "isotope": "59Co", "quadrupole_coupling_size_MHz": 58.1, "highest_NQR_line_MHz": 12.1}, "Ag": {"Vzz_1e21_V_per_m2": 2.66, "asymmetry": 0.31}}}, "ground_state": {"method": "r²SCAN", "program": "dft", "energy_above_hull_meV_per_atom": 11, "magnetic_order": "antiferromagnetic"}, "notes_on_the_results": {"notes": ["By Löwdin's projections, Co1's d orbitals hold 7.81 electrons, and dxy + dx²−y² − (dxz + dyz)/2 − dz² is 0.00, with z along the axis of Vzz; Co2's d orbitals hold 7.94 electrons, and dxy + dx²−y² − (dxz + dyz)/2 − dz² is −0.02, with z along the axis of Vzz; Co3's d orbitals hold 7.94 electrons, and dxy + dx²−y² − (dxz + dyz)/2 − dz² is +0.18, with z along the axis of Vzz. These counts move charge from anions to cations, so they compare only between sites with like neighbours, and to about 0.03 electron. A positive imbalance makes Vzz more positive, but uneven p orbitals, which aren't counted, often outweigh it.", "At Y1, Y2, Y3 and Ag, a coarser mesh of k-points may change the gradient by up to a quarter, or by 0.04 × 10²¹ V/m² where it is small."]}, "run_times": {"this_property": ["r²SCAN single point with electric field gradients, 2 runs (36 atoms, spin-polarised): 71 s (54 k-points) and 3.2 min (128 k-points) on 16 vCPUs (AMD EPYC).", "r²SCAN single point (36 atoms, 96 k-points, spin-polarised): 3.4 min on 16 vCPUs (AMD EPYC).", "Together these used 2.1 vCPU-hours."]}}